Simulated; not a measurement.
{"formula": "AgAu5In2", "space_group": "Pbam", "property": "orbital make-up of the electronic states", "method": {"name": "r²SCAN, with Löwdin's projections of the states", "program": "our DFT code", "known_error": "In our tests on 61 crystals, our DFT code and VASP agreed within 0.05 eV on a centre and 1 point on a share nine times in ten, but another choice of orbitals often changes a share by 10 to 60% of itself, and typically moves a centre by 0.1 eV, or by 0.3 for an early metal's d and 0.7 for a metal's p."}, "notes": ["Our DFT code projects the states on free atoms' orbitals, made orthogonal by Löwdin's method, and our own script averages over energy, so counts and shares are approximate.", "A shell's centre is the mean energy of the middle 80% of its filled states, over all its element's atoms, and its marks are the means around their 10% and 90% points. Its count includes its share of the bonds, so a formally empty shell has one too.", "Energies are from the Fermi level, and states are counted down to −12 eV, or −17 for In 5s and In 5p. A shell may have gaps between its marks, so its centre is a mean and needn't be a level. Weight in a distant band can pull a mark far out, and the centre too.", "Densities of states are of both spins, and are converged to about 5%, except beside narrow peaks and in dips. Those at the Fermi level are averaged over about 0.1 eV, so beside a steep edge they take in its tail.", "The rest of the states lies in shells that aren't named, such as most elements' outer s, or in no orbital, as between the atoms. Most metals' empty p shells aren't projected on, so their neighbours' counts and shares take in part of that weight.", "These states are calculated without spin–orbit coupling, which would split Au 5d and In 5p."], "structure": {"cell": {"a": 5.842, "b": 11.726, "c": 4.3}, "sites": [["Ag", "2a", 0, 0, 0], ["Au", "2c", 0, 0.5, 0], ["Au", "4g", 0.0118, 0.251, 0], ["Au", "4h", 0.2305, 0.8798, 0.5], ["In", "4h", 0.2352, 0.6283, 0.5]], "relaxed_in": "r²SCAN", "starting_structure": "a calculated one from the Alexandria database"}, "values": {"filled_shells": {"Ag 4d": {"electrons_per_atom": 9.8, "centre_eV": -4.99, "lower_mark_eV": -6.4, "upper_mark_eV": -3.5}, "Au 5d": {"electrons_per_atom": 9.7, "centre_eV": -4.75, "lower_mark_eV": -6.4, "upper_mark_eV": -3.1}, "In 5s": {"electrons_per_atom": 1.3, "centre_eV": -6.2, "lower_mark_eV": -9.2, "upper_mark_eV": -1.4}, "In 5p": {"electrons_per_atom": 2.4, "centre_eV": -4.16, "lower_mark_eV": -7.6, "upper_mark_eV": -0.5}}, "states_at_the_fermi_level_per_eV_per_atom": 0.29, "mean_states_per_eV_per_atom_in_ranges_from_the_fermi_level": {"−1.5 to 0 eV": 0.32, "−0.3 to 0 eV": 0.3, "0 to 0.3 eV": 0.28, "0 to 1.5 eV": 0.3}, "shares_at_the_fermi_level_percent": {"In 5p": 38, "Au 5d": 18, "In 5s": 10, "Ag 4d": 2, "the rest": 32}, "states_at_the_fermi_level_per_eV_per_atom_of_its_element": {"Ag 4d": 0.053, "Au 5d": 0.082, "In 5s": 0.12, "In 5p": 0.43}}, "ground_state": {"method": "r²SCAN", "program": "our DFT code", "energy_above_hull_meV_per_atom": 42, "magnetic_order": "none"}, "notes_on_the_results": {"notes": ["Within 1.5 eV of the Fermi level the density of states, per eV and atom and averaged over about 0.1 eV, is highest (0.38) at −1.00 eV. Within 1.5 eV of the Fermi level it is lowest (0.26) at the lower end of that range."]}, "run_times": {"this_property": ["Our DFT code, r²SCAN single point with density of states (16 atoms, 144 k-points, 990-point k-mesh for the density of states): 1.8 min on 16 vCPUs (Intel Xeon)."]}}